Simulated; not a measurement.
{"series": "The cleavage of L1₀ crystals on (0 0 1)", "what_changes": "the crystal", "about": "These values are gathered from the members' own records, and the series may have further members that aren't given here. A pair of members is compared in the methods that have both. The methods disagree on it if two put it in opposite orders, each by more than any stated margin, and it's otherwise too close to tell if one is within that margin. Signs are counted likewise. A percentage is null where the mean size is within the margin. Agreement between methods doesn't show that they're right.", "quantities": [{"quantity": "the lowest relaxed work of separation, in J/m²", "methods_and_checks": [{"for": ["TiAl", "CuAu"], "about": "The work of separation is the energy to part the crystal at a cut, per unit area, and so is the sum of the two new faces' energies. The rigid one moves the two sides apart with no atom relaxed, and the traction is its slope with the opening. r²SCAN relaxed a member in VASP 6.6.1 (a patched build), and any other functional is a single point on its structures, strained to its own lattice but for HSE06 and r²SCAN+rVV10. The main method missed its check against published measurements, most of them taken from abstracts or at second hand: Griffith's toughness was off by 64% (1.3 MPa√m) at the median of 12 measured planes of metallic crystals, and too low in 9, as plastic flow adds to the real one, and the order was right in 60% of the pairs whose measurements differ by over 30%. The plane of lowest toughness was one that is seen to cleave most readily in 36 of 47 crystals."}, {"for": ["FeNi", "FePd", "FePt", "CoPt"], "about": "The work of separation is the energy to part the crystal at a cut, per unit area, and so is the sum of the two new faces' energies. The rigid one moves the two sides apart with no atom relaxed, and the traction is its slope with the opening. PBEsol relaxed a member in VASP 6.6.1 (a patched build), and any other functional is a single point on its structures, strained to its own lattice but for HSE06 and r²SCAN+rVV10. The main method missed its check against published measurements, most of them taken from abstracts or at second hand: Griffith's toughness was off by 64% (1.3 MPa√m) at the median of 12 measured planes of metallic crystals, and too low in 9, as plastic flow adds to the real one, and the order was right in 60% of the pairs whose measurements differ by over 30%. The plane of lowest toughness was one that is seen to cleave most readily in 36 of 47 crystals."}], "members": [{"member": "TiAl", "note": "From either of two starts, a single point for PBEsol's value kept under half the moments of the state that it repeats, so it may be another magnetic state's. From either of two starts, a single point for RPBE's value kept under half the moments of the state that it repeats, so it may be another magnetic state's. r²SCAN gave the host's atoms at the faces moments of up to 0.87 μB, though the crystal isn't a magnet. It tends to overstate metals' magnetism.", "r2SCAN": 4.5, "PBEsol": 4.61, "RPBE": 3.98, "r2SCAN+rVV10": 4.85}, {"member": "FeNi", "PBEsol": 5.7, "r2SCAN": 5.3, "RPBE": 4.33, "r2SCAN+rVV10": 5.96}, {"member": "FePd", "PBEsol": 4.61, "r2SCAN": 4.12, "RPBE": 3.34, "r2SCAN+rVV10": 4.76}, {"member": "FePt", "PBEsol": 5.15, "r2SCAN": 4.73, "RPBE": 3.88, "r2SCAN+rVV10": 5.41}, {"member": "CoPt", "note": "PBEsol gave no result in the wider cells, so a reconstruction may have been missed. Our computing time ended before its runs did.", "PBEsol": 5.23, "r2SCAN": 4.34, "RPBE": 3.89, "r2SCAN+rVV10": 5.07}, {"member": "CuAu", "r2SCAN": 2.81, "PBEsol": 3.04, "RPBE": 1.936, "r2SCAN+rVV10": 3.44}], "agreement": {"margin": 0.03, "all methods": {"on_each_member's_sign": {"agree": 6, "disagree": 0}, "on_each_pair's_order": {"agree": 11, "disagree": 3, "too_close_to_tell": 1}}, "PBEsol against r2SCAN": {"on_each_member's_sign": {"agree": 6, "disagree": 0}, "on_each_pair's_order": {"agree": 12, "disagree": 2, "too_close_to_tell": 1}, "mean_difference": 0.423, "mean_absolute_difference_as_percent_of_the_mean_size": 9.8, "mean_absolute_difference_in_changes_between_members_as_percent_of_their_mean_size": 32.5}, "RPBE against r2SCAN": {"on_each_member's_sign": {"agree": 6, "disagree": 0}, "on_each_pair's_order": {"agree": 13, "disagree": 1, "too_close_to_tell": 1}, "mean_difference": -0.741, "mean_absolute_difference_as_percent_of_the_mean_size": 17.2, "mean_absolute_difference_in_changes_between_members_as_percent_of_their_mean_size": 25.8}, "r2SCAN+rVV10 against r2SCAN": {"on_each_member's_sign": {"agree": 6, "disagree": 0}, "on_each_pair's_order": {"agree": 14, "disagree": 1}, "mean_difference": 0.615, "mean_absolute_difference_as_percent_of_the_mean_size": 14.3, "mean_absolute_difference_in_changes_between_members_as_percent_of_their_mean_size": 14.3}}}, {"quantity": "the rigid work of separation, in J/m²", "methods_and_checks": [{"for": ["TiAl", "CuAu"], "about": "The work of separation is the energy to part the crystal at a cut, per unit area, and so is the sum of the two new faces' energies. The rigid one moves the two sides apart with no atom relaxed, and the traction is its slope with the opening. r²SCAN relaxed a member in VASP 6.6.1 (a patched build), and any other functional is a single point on its structures, strained to its own lattice but for HSE06 and r²SCAN+rVV10. The main method missed its check against published measurements, most of them taken from abstracts or at second hand: Griffith's toughness was off by 64% (1.3 MPa√m) at the median of 12 measured planes of metallic crystals, and too low in 9, as plastic flow adds to the real one, and the order was right in 60% of the pairs whose measurements differ by over 30%. The plane of lowest toughness was one that is seen to cleave most readily in 36 of 47 crystals."}, {"for": ["FeNi", "FePd", "FePt", "CoPt"], "about": "The work of separation is the energy to part the crystal at a cut, per unit area, and so is the sum of the two new faces' energies. The rigid one moves the two sides apart with no atom relaxed, and the traction is its slope with the opening. PBEsol relaxed a member in VASP 6.6.1 (a patched build), and any other functional is a single point on its structures, strained to its own lattice but for HSE06 and r²SCAN+rVV10. The main method missed its check against published measurements, most of them taken from abstracts or at second hand: Griffith's toughness was off by 64% (1.3 MPa√m) at the median of 12 measured planes of metallic crystals, and too low in 9, as plastic flow adds to the real one, and the order was right in 60% of the pairs whose measurements differ by over 30%. The plane of lowest toughness was one that is seen to cleave most readily in 36 of 47 crystals."}], "members": [{"member": "TiAl", "note": "From either of two starts, a single point for PBEsol's value kept under half the moments of the state that it repeats, so it may be another magnetic state's. From either of two starts, a single point for RPBE's value kept under half the moments of the state that it repeats, so it may be another magnetic state's. r²SCAN gave the host's atoms at the faces moments of up to 0.87 μB, though the crystal isn't a magnet. It tends to overstate metals' magnetism.", "r2SCAN": 4.6, "PBEsol": 4.7, "RPBE": 4.07, "r2SCAN+rVV10": 4.95}, {"member": "FeNi", "PBEsol": 5.77, "r2SCAN": 5.35, "RPBE": 4.38, "r2SCAN+rVV10": 6.02}, {"member": "FePd", "PBEsol": 4.67, "r2SCAN": 4.17, "RPBE": 3.39, "r2SCAN+rVV10": 4.82}, {"member": "FePt", "PBEsol": 5.25, "r2SCAN": 4.82, "RPBE": 3.97, "r2SCAN+rVV10": 5.52}, {"member": "CoPt", "note": "PBEsol gave no result in the wider cells, so a reconstruction may have been missed. Our computing time ended before its runs did.", "PBEsol": 5.34, "r2SCAN": 4.42, "RPBE": 3.99, "r2SCAN+rVV10": 5.16}, {"member": "CuAu", "r2SCAN": 2.86, "PBEsol": 3.08, "RPBE": 1.97, "r2SCAN+rVV10": 3.49}], "agreement": {"margin": 0.03, "all methods": {"on_each_member's_sign": {"agree": 6, "disagree": 0}, "on_each_pair's_order": {"agree": 11, "disagree": 3, "too_close_to_tell": 1}}, "PBEsol against r2SCAN": {"on_each_member's_sign": {"agree": 6, "disagree": 0}, "on_each_pair's_order": {"agree": 12, "disagree": 2, "too_close_to_tell": 1}, "mean_difference": 0.432, "mean_absolute_difference_as_percent_of_the_mean_size": 9.9, "mean_absolute_difference_in_changes_between_members_as_percent_of_their_mean_size": 34.0}, "RPBE against r2SCAN": {"on_each_member's_sign": {"agree": 6, "disagree": 0}, "on_each_pair's_order": {"agree": 13, "disagree": 1, "too_close_to_tell": 1}, "mean_difference": -0.742, "mean_absolute_difference_as_percent_of_the_mean_size": 17.0, "mean_absolute_difference_in_changes_between_members_as_percent_of_their_mean_size": 26.4}, "r2SCAN+rVV10 against r2SCAN": {"on_each_member's_sign": {"agree": 6, "disagree": 0}, "on_each_pair's_order": {"agree": 14, "disagree": 1}, "mean_difference": 0.623, "mean_absolute_difference_as_percent_of_the_mean_size": 14.3, "mean_absolute_difference_in_changes_between_members_as_percent_of_their_mean_size": 15.0}}}, {"quantity": "the peak of the rigid traction, in GPa", "methods_and_checks": [{"for": ["TiAl", "CuAu"], "about": "The work of separation is the energy to part the crystal at a cut, per unit area, and so is the sum of the two new faces' energies. The rigid one moves the two sides apart with no atom relaxed, and the traction is its slope with the opening. r²SCAN relaxed a member in VASP 6.6.1 (a patched build), and any other functional is a single point on its structures, strained to its own lattice but for HSE06 and r²SCAN+rVV10. The main method missed its check against published measurements, most of them taken from abstracts or at second hand: Griffith's toughness was off by 64% (1.3 MPa√m) at the median of 12 measured planes of metallic crystals, and too low in 9, as plastic flow adds to the real one, and the order was right in 60% of the pairs whose measurements differ by over 30%. The plane of lowest toughness was one that is seen to cleave most readily in 36 of 47 crystals."}, {"for": ["FeNi", "FePd", "FePt", "CoPt"], "about": "The work of separation is the energy to part the crystal at a cut, per unit area, and so is the sum of the two new faces' energies. The rigid one moves the two sides apart with no atom relaxed, and the traction is its slope with the opening. PBEsol relaxed a member in VASP 6.6.1 (a patched build), and any other functional is a single point on its structures, strained to its own lattice but for HSE06 and r²SCAN+rVV10. The main method missed its check against published measurements, most of them taken from abstracts or at second hand: Griffith's toughness was off by 64% (1.3 MPa√m) at the median of 12 measured planes of metallic crystals, and too low in 9, as plastic flow adds to the real one, and the order was right in 60% of the pairs whose measurements differ by over 30%. The plane of lowest toughness was one that is seen to cleave most readily in 36 of 47 crystals."}], "members": [{"member": "TiAl", "note": "From either of two starts, a single point for PBEsol's value kept under half the moments of the state that it repeats, so it may be another magnetic state's. From either of two starts, a single point for RPBE's value kept under half the moments of the state that it repeats, so it may be another magnetic state's. r²SCAN gave the host's atoms at the faces moments of up to 0.87 μB, though the crystal isn't a magnet. It tends to overstate metals' magnetism.", "r2SCAN": 25.1, "PBEsol": 23.7, "RPBE": 21.2, "r2SCAN+rVV10": 25.7}, {"member": "FeNi", "PBEsol": 38.2, "r2SCAN": 35.6, "RPBE": 29.9, "r2SCAN+rVV10": 37.5}, {"member": "FePd", "PBEsol": 30.6, "r2SCAN": 27.3, "RPBE": 23.3, "r2SCAN+rVV10": 29.2}, {"member": "FePt", "PBEsol": 35.1, "r2SCAN": 32.6, "RPBE": 27.8, "r2SCAN+rVV10": 34.6}, {"member": "CoPt", "note": "PBEsol gave no result in the wider cells, so a reconstruction may have been missed. Our computing time ended before its runs did.", "PBEsol": 35.9, "r2SCAN": 32.7, "RPBE": 28.2, "r2SCAN+rVV10": 34.9}, {"member": "CuAu", "r2SCAN": 19.0, "PBEsol": 21.0, "RPBE": 14.6, "r2SCAN+rVV10": 20.9}], "agreement": {"margin": 0.3, "all methods": {"on_each_member's_sign": {"agree": 6, "disagree": 0}, "on_each_pair's_order": {"agree": 14, "disagree": 0, "too_close_to_tell": 1}}, "PBEsol against r2SCAN": {"on_each_member's_sign": {"agree": 6, "disagree": 0}, "on_each_pair's_order": {"agree": 14, "disagree": 0, "too_close_to_tell": 1}, "mean_difference": 2.03, "mean_absolute_difference_as_percent_of_the_mean_size": 8.7, "mean_absolute_difference_in_changes_between_members_as_percent_of_their_mean_size": 24.5}, "RPBE against r2SCAN": {"on_each_member's_sign": {"agree": 6, "disagree": 0}, "on_each_pair's_order": {"agree": 14, "disagree": 0, "too_close_to_tell": 1}, "mean_difference": -4.55, "mean_absolute_difference_as_percent_of_the_mean_size": 15.8, "mean_absolute_difference_in_changes_between_members_as_percent_of_their_mean_size": 10.4}, "r2SCAN+rVV10 against r2SCAN": {"on_each_member's_sign": {"agree": 6, "disagree": 0}, "on_each_pair's_order": {"agree": 14, "disagree": 0, "too_close_to_tell": 1}, "mean_difference": 1.75, "mean_absolute_difference_as_percent_of_the_mean_size": 6.1, "mean_absolute_difference_in_changes_between_members_as_percent_of_their_mean_size": 7.5}}}, {"quantity": "Griffith's toughness at its least, in MPa√m", "methods_and_checks": [{"for": ["TiAl", "CuAu"], "about": "The work of separation is the energy to part the crystal at a cut, per unit area, and so is the sum of the two new faces' energies. The rigid one moves the two sides apart with no atom relaxed, and the traction is its slope with the opening. r²SCAN relaxed a member in VASP 6.6.1 (a patched build), and any other functional is a single point on its structures, strained to its own lattice but for HSE06 and r²SCAN+rVV10. The main method missed its check against published measurements, most of them taken from abstracts or at second hand: Griffith's toughness was off by 64% (1.3 MPa√m) at the median of 12 measured planes of metallic crystals, and too low in 9, as plastic flow adds to the real one, and the order was right in 60% of the pairs whose measurements differ by over 30%. The plane of lowest toughness was one that is seen to cleave most readily in 36 of 47 crystals."}, {"for": ["FeNi", "FePd", "FePt", "CoPt"], "about": "The work of separation is the energy to part the crystal at a cut, per unit area, and so is the sum of the two new faces' energies. The rigid one moves the two sides apart with no atom relaxed, and the traction is its slope with the opening. PBEsol relaxed a member in VASP 6.6.1 (a patched build), and any other functional is a single point on its structures, strained to its own lattice but for HSE06 and r²SCAN+rVV10. The main method missed its check against published measurements, most of them taken from abstracts or at second hand: Griffith's toughness was off by 64% (1.3 MPa√m) at the median of 12 measured planes of metallic crystals, and too low in 9, as plastic flow adds to the real one, and the order was right in 60% of the pairs whose measurements differ by over 30%. The plane of lowest toughness was one that is seen to cleave most readily in 36 of 47 crystals."}], "members": [{"member": "TiAl", "note": "From either of two starts, a single point for PBEsol's value kept under half the moments of the state that it repeats, so it may be another magnetic state's. From either of two starts, a single point for RPBE's value kept under half the moments of the state that it repeats, so it may be another magnetic state's. r²SCAN gave the host's atoms at the faces moments of up to 0.87 μB, though the crystal isn't a magnet. It tends to overstate metals' magnetism.", "r2SCAN": 0.93}, {"member": "FeNi", "PBEsol": 1.29}, {"member": "FePd", "PBEsol": 1.09}, {"member": "FePt", "PBEsol": 1.24}, {"member": "CoPt", "note": "PBEsol gave no result in the wider cells, so a reconstruction may have been missed. Our computing time ended before its runs did.", "PBEsol": 1.3}, {"member": "CuAu", "r2SCAN": 0.442}]}]}